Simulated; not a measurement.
{"formula": "CuBr", "space_group": "F-43m", "property": "the elastic constants, and the bulk, shear and Young's moduli", "method": {"name": "small strains, starting from the crystal as relaxed in LDA", "program": "our DFT code", "run_in": "LDA", "as_run": ["Our DFT code strained the relaxed crystal, in LDA."], "in_general": "The cell is strained slightly along each independent direction, its atoms are relaxed, and the elastic constants are read from the stresses, in the ground state's own method and magnetic order. The moduli are Hill's means for a dense polycrystal at 0 K. They say how a perfect crystal gives at first, and nothing of when it yields or breaks. Our DFT code, VASP or ABINIT gives the forces and stresses, and our own scripts fit the constants to them. Outside our DFT code they also relax the atoms, and they correct VASP's stress for its cutoff."}, "notes": ["Our DFT code strained the relaxed crystal, in LDA."], "structure": {"cell": {"a": 5.503}, "sites": [["Cu", "4a", 0, 0, 0], ["Br", "4c", 0.25, 0.25, 0.25]], "relaxed_in": "LDA", "starting_structure": "a measured one from the Crystallography Open Database"}, "values": {"bulk_modulus_in_GPa": 64, "shear_modulus_in_GPa": 14, "Young's_modulus_in_GPa": 40}, "notes_on_the_results": {"notes": ["Elastic constants in GPa (atoms relaxed under strains of about 1%): C₁₁ = 74.5, C₁₂ = 59.0, C₄₄ = 21.2.", "A polycrystal, by Hill's mean: bulk modulus 64.2 GPa, shear modulus 14.2 GPa, Young's modulus 39.6 GPa, Poisson's ratio 0.40."]}, "run_times": {"this_calculation": ["Our DFT code, LDA relaxation in a fixed cell for the elastic constants, 2 runs (2 atoms, 21×21×21 k-mesh, 3 steps): 16 to 99 s each on 16 vCPUs (Intel Xeon)."]}}